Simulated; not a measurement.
{"subject": "γ-InSe with Sn on 6.25% of the In sites (1.1×10²¹ cm⁻³)", "series": ["Dopants on 6.25% of the In sites of γ-InSe (1.1×10²¹ cm⁻³)", "Sn on In in γ-InSe"], "host": {"name": "γ-InSe", "space_group": "R3m", "conventional_vectors_ang": {"a": [4.019, 0.0, 0.0], "b": [-2.01, 3.481, 0.0], "c": [0.0, 0.0, 25.252]}, "about": "Its lattice was relaxed beforehand in our DFT code, with r²SCAN+rVV10. It's the bulk layered crystal, and not a monolayer. Where the cell has several layers, only one holds a dopant.", "conduction_edge_at": "Z", "valence_edge_at": "Z"}, "cell": {"about": "One neutral dopant in a periodic cell with the undoped lattice, so the dopants form an ordered array, all of them substitutional, with no pairs, clusters or compensating defects. It doesn't show whether so much can be dissolved, or how much of it would be active in a real sample. In particular, one neutral dopant can't form a negative DX centre by taking another's electron.", "formula": "In15Se16Sn", "nearest_dopants_apart_ang": 8.0, "vectors_ang": [[-8.038, 0.0, 0.0], [-4.019, -6.961, 0.0], [0.0, -4.641, 16.835]]}, "structure": {"method": "r²SCAN+rVV10 in VASP 6.6.1 (our patched build), on a k-mesh of 4×4×4, shifted off Γ, with our own optimiser. PBEsol first relaxed 12 starts with no symmetry in a cell of 64 atoms: the dopant on each of the 2 distinct sites, and on the best one or two, with its neighbours moved out or in, with a bond broken in either of two ways, and shaken. r²SCAN+rVV10 then relaxed the lowest few there, each with the symmetry that it nearly had, and the best once more with no symmetry and a bond stretched. The lowest, and up to three others that might be lower at this concentration, were then relaxed in this cell. A form with less symmetry is taken only if it's lower by about 0.03 eV. In r²SCAN+rVV10, a dopant whose valence differs from the replaced atom's began with a moment, and unless one is given lost it, or was lower without it. A hybrid's own relaxation, which wasn't run, might trap a carrier that this leaves free.", "site": "In 3a, beside 3 Se and 1 In (in its layer's upper half, along z)", "point_group": "3m", "keeps_the_site's_symmetry": true, "dopant's_move_ang": 0.18, "bonds_ang": ["Se 2.691", "Se 2.691", "Se 2.691", "In 2.988"], "the_replaced_atom's_bonds_ang": ["Se 2.645", "Se 2.645", "Se 2.645", "In 2.787"], "atoms_near_the_dopant_ang": ["Sn 0.000 0.000 0.000", "Se -2.099 -1.212 1.170", "Se 0.000 2.423 1.170", "Se 2.099 -1.212 1.170", "In 0.000 0.000 -2.988"], "other_forms": [{"energy_over_it_eV": -0.01, "site": "In 3a, beside 3 Se and 1 In (in its layer's upper half, along z)", "point_group": "m", "keeps_the_site's_symmetry": false, "dopant's_move_ang": 0.27, "bonds_ang": ["Se 2.670", "Se 2.708", "Se 2.708", "In 2.965"]}], "notes": ["Another site or form lies close, and the other methods might prefer it."]}, "lattice_strain": {"method": "r²SCAN+rVV10 in VASP 6.6.1 (our patched build): the doped cell's stress, less the undoped cell's and corrected for the plane waves' cutoff and the forces left on its atoms, over the host's stiffness. This is the strain that would free the cell, to first order, averaged over the dopant's orientations. It includes the free carriers' own effect. The bands below are at the undoped lattice, and the gap's further change is the undoped host's under this strain, in r²SCAN+rVV10.", "known_error": "Against measured lattices, for 17 dopants in Si, Ge, diamond, GaAs, GaSb and two oxides, the median error in the strain over the dopants' density was 0.25 Å³, or 9%, with every sign right, which passed our check. In those oxides, Nb's in SrTiO₃ was 1% too large, and Sn's in In₂O₃ 37% too small. It has no layered host.", "mean_linear_strain_percent": 0.247, "by_axis_percent": {"across c": 0.305, "along c": 0.132}, "linear_strain_over_the_dopants'_density_ang3": 2.33, "gap's_further_change_eV": -0.039}, "bands": {"method": "Each method is a self-consistent run in VASP 6.6.1 (our patched build) on the structure above, with a Gaussian smearing of 0.08 eV and no spin–orbit coupling. Our own script unfolds its orbitals by projecting them on the host's Bloch states. A doped cell's band edge is where most of the weight of the host's edge state has gone, so the dopant's own states may lie in the gap beyond it. Where the dopant splits degenerate states, an edge or valley is the mean of those that fold onto one k-point of the cell. Changes are from the same cell with no dopant, and an edge's own shift is against the mean potential at the cores of the host's atoms beyond the dopant's neighbours. A share on an atom is that of the weight within all the atoms' spheres. Carriers count as free where over half of their orbital (or 35%, if that gives a whole number of them) lies on the host's few states nearest the edge, or nearly all on its nearest dozen, and the edge itself holds some. Two filled orbitals that share one such state evenly count as one. The plane waves reach 330 eV, with the PAW files In_d_GW, Se_GW and Sn_d. Levels are from the doped cell's valence edge, and their ranges are over the k-points that were run. The dopant's own are the states with over a quarter of their weight on it, within the energies that were looked at. For these levels, an edge that isn't well defined is taken as the undoped cell's, aligned by the potential at the cores, or, in a cell with no free carriers or partly filled band, as its lowest empty level, if that is higher.", "known_error": "Which of a dopant's carriers are bound, and its own levels, weren't checked against measurements, and one dopant in a cell can't be a mixture of charge states. Mo on 6.25% of In₂O₃'s In sites has no free electrons here in HSE06, though measured Mo-doped films have 2 to 5×10²⁰ cm⁻³. In our tests on F in ZnO and Al in Si, a cutoff of 620 eV with finer grids moved the meta-GGAs' change of gap, Fermi level and mass by at most 1%. For Al in 54 atoms of Si, a finer k-mesh moved HSE06's by 3%, 1% and under 1%. The array's shape matters. For 147 dopants in two shapes of cell, scaled to one concentration, r²SCAN's change of gap differed by a median of 0.012 eV (28% of it), and for one in ten by over 0.04 eV, or more than its own size. ", "HSE06, a screened hybrid": {"k_mesh": "3×3×3, through Γ", "spin": "It was started with a moment, and the array's moments are all parallel. An edge's level is the two spins' mean.", "outcome": "The dopant mixes so strongly with the host's conduction band that its electrons are neither clearly free nor clearly bound, so they are given no number, Fermi level or mass.", "moment_bohr_magnetons": {"in_the_dopant's_sphere": 0.12, "in_its_neighbours'": 0.28}, "undoped_gap_eV": 1.119, "conduction_edge": {"note": "It isn't well defined, since the dopant spreads its weight over levels that lie well apart.", "split_in_the_minority_spin_between": [{"shift_eV": -0.385, "weight_percent": 57}, {"shift_eV": 0.228, "weight_percent": 41}]}, "valence_edge": {"shift_eV": -0.057, "weight_kept_percent": 98, "on_the_dopant_percent": 1.4, "minority_spin_over_majority_eV": 0.019}}, "r²SCAN, a meta-GGA": {"k_mesh": "6×6×6, shifted off Γ", "spin": "It was started with a moment, and lost it.", "outcome": "The dopant mixes so strongly with the host's conduction band that its electrons are neither clearly free nor clearly bound, so they are given no number, Fermi level or mass.", "undoped_gap_eV": 0.81, "conduction_edge": {"note": "It isn't well defined, since the dopant spreads its weight over levels that lie well apart.", "split_between": [{"shift_eV": -0.433, "weight_percent": 48}, {"shift_eV": 0.185, "weight_percent": 50}]}, "valence_edge": {"shift_eV": -0.052, "weight_kept_percent": 98, "on_the_dopant_percent": 1.4}, "notes": ["It may also have a state with a moment, as another method does. Their energies weren't compared."]}, "TASK, a meta-GGA made for band gaps": {"k_mesh": "6×6×6, shifted off Γ", "spin": "It was started with a moment, and the array's moments are all parallel. An edge's level is the two spins' mean.", "outcome": "The dopant mixes so strongly with the host's conduction band that its electrons are neither clearly free nor clearly bound, so they are given no number, Fermi level or mass.", "moment_bohr_magnetons": {"in_the_dopant's_sphere": 0.08, "in_its_neighbours'": 0.2}, "undoped_gap_eV": 1.485, "conduction_edge": {"note": "It isn't well defined, since the dopant spreads its weight over levels that lie well apart.", "split_in_the_minority_spin_between": [{"shift_eV": -0.572, "weight_percent": 34}, {"shift_eV": 0.121, "weight_percent": 63}]}, "valence_edge": {"shift_eV": -0.043, "weight_kept_percent": 98, "on_the_dopant_percent": 1.3, "minority_spin_over_majority_eV": 0.014}, "impurity_bands_in_the_gap": [{"spin": "majority", "mean_eV": 1.31, "range_eV": [0.67, 1.59], "filled_percent": 77, "on_the_dopant_percent": 23, "on_its_neighbours_percent": 52, "can_hold_electrons": 1}], "energies_looked_at_eV": [-1.1, 4.1]}, "LAK, a meta-GGA made for gaps and bonding": {"k_mesh": "6×6×6, shifted off Γ", "spin": "It was started with a moment, and the array's moments are all parallel. An edge's level is the two spins' mean.", "outcome": "The dopant mixes so strongly with the host's conduction band that its electrons are neither clearly free nor clearly bound, so they are given no number, Fermi level or mass.", "moment_bohr_magnetons": {"cell": 0.6, "in_the_dopant's_sphere": 0.08, "in_its_neighbours'": 0.26}, "undoped_gap_eV": 1.149, "conduction_edge": {"note": "It isn't well defined, since the dopant spreads its weight over levels that lie well apart.", "split_in_the_minority_spin_between": [{"shift_eV": -0.352, "weight_percent": 49}, {"shift_eV": 0.159, "weight_percent": 49}]}, "valence_edge": {"shift_eV": -0.047, "weight_kept_percent": 98, "on_the_dopant_percent": 1.4, "minority_spin_over_majority_eV": 0.011}}}, "run_times": ["PBEsol relaxation of a doped cell in VASP, 12 runs (64 atoms): 346 to 962 s each on 8 vCPUs (AMD EPYC, Intel Xeon).", "r²SCAN+rVV10 relaxation of a doped cell in VASP, 7 runs (32 to 64 atoms): 283 to 7,527 s each on 32 vCPUs (AMD EPYC, Intel Xeon).", "r²SCAN bands of the doped cell in VASP, 2 runs (32 atoms): 913 to 1,420 s each on 32 vCPUs (AMD EPYC).", "r²SCAN+rVV10 stress of the doped cell in VASP (32 atoms): 2,023 s on 32 vCPUs (Intel Xeon).", "r²SCAN+rVV10 stress of the undoped cell in VASP (32 atoms): 882 s on 32 vCPUs (AMD EPYC).", "r²SCAN bands of the undoped cell in VASP (32 atoms): 546 s on 32 vCPUs (AMD EPYC).", "TASK bands of the doped cell in VASP (32 atoms): 1,716 s on 32 vCPUs (AMD EPYC).", "TASK bands of the undoped cell in VASP (32 atoms): 614 s on 32 vCPUs (AMD EPYC).", "LAK bands of the doped cell in VASP (32 atoms): 1,013 s on 32 vCPUs (Intel Xeon).", "LAK bands of the undoped cell in VASP (32 atoms): 637 s on 32 vCPUs (AMD EPYC).", "HSE06 bands of the doped cell in VASP (32 atoms): 11,199 s on 32 vCPUs (AMD EPYC).", "HSE06 bands of the undoped cell in VASP (32 atoms): 6,203 s on 32 vCPUs (Intel Xeon)."]}